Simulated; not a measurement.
{"material": "amorphous SiO₂/largely crystalline HfO₂ with an oxide layer of 75% V and 25% Y", "family": "dipole layers between amorphous silica and largely crystalline hafnia", "design": {"dopant": "V", "codopant": "Y", "share": 25}, "added_cations_1e14_per_cm2": {"V": 5.44, "Y": 1.81}, "method": "Learned potentials made this structure. NEP89 quenched the two films, and PET-MAD relaxed them, and then, with every mass set to 25 u, melted the middle of the stack at 5000 K, held it at 3200 K for 4.5 ps, cooled it to 1400 K in 9 ps and then to 100 K, and relaxed it. r²SCAN at 500 eV (PAW, Γ point, dipole correction) then relaxed it for up to 12 steps, towards 0.12 eV/Å. Atoms tagged 0 stayed where the potentials put them, and those tagged 2 moved as one body. The undoped stacks' and crystalline oxides' values were calculated beforehand in the DFT code, with the same PAW files. A threshold shift is the vacuum step of a blank, which is the same stack with a layer of HfO₂, less this stack's.", "check_against_measurements": "This method missed its check: for six elements, differences between mean shifts were 0.32 V off, where 0.25 was allowed and predicting no change gives 0.44. That supports a large change's direction, and not its size. The other quantities are unchecked. No measured shift was compared for V. Measured with Y alone, in other stacks: −0.14 V for 0.1 nm of its oxide, and −0.22 V for 0.7 nm (Zheng et al., IEEE Transactions on Electron Devices, 2022).", "limits": "There is no silicon channel, gate metal or fixed charge, and the layer was put at the interface by hand. The potentials have no explicit long-range electrostatics. PET-MAD's energies favour large dipoles more than r²SCAN's do, so it probably exaggerates differences between layers. The slab's free faces can set its gap. The melt's height is fixed by an assumed volume for each oxide, which the added thickness mostly repeats.", "note": "This is one small glass. Its step scatters from glass to glass by 0.6 to 1.2 V, depending on the layer, so only the mean of many is a prediction. A state's shares are as the DFT code divides it among the atoms, and another division would give other shares.", "zero_of_the_shifts": "The blank only adds HfO₂ to HfO₂, which should shift nothing, yet its vacuum step lies 0.26 ± 0.05 V from that of the stack with no layer, for an unknown cause. So the zero of these shifts is unsure by about that much, and those from the blank were mostly more negative than the measured ones.", "threshold_shift_of_all_cells_V": {"mean": -0.318, "standard_error": 0.074, "cells": 126, "mean_from_the_stack_with_no_layer": -0.05}, "r2SCAN": {"vacuum_step_hafnia_less_silica_eV": -1.053, "slab_gap_eV": 1.975, "highest_filled_state_shares": {"O": 0.96, "Si": 0.0, "Hf": 0.03, "V": 0.01, "Y": 0.01}, "lowest_empty_state_shares": {"O": 0.27, "Si": 0.02, "Hf": 0.0, "V": 0.71, "Y": 0.0}, "threshold_shift_V": -0.507, "largest_force_left_eV_per_angstrom": 0.087, "dopants": {"V": {"effective_coordination_number": 3.73, "oxygen_bond_angstrom": 1.714, "share_of_its_oxygens_on_Si": 0.23, "share_of_its_oxygens_on_Hf": 0.41}, "Y": {"effective_coordination_number": 5.98, "oxygen_bond_angstrom": 2.303, "share_of_its_oxygens_on_Si": 0.23, "share_of_its_oxygens_on_Hf": 0.54}}, "Si_O_Si_bridges": 45, "oxygens_on_one_Si": 6, "O_O_bonds": 0}, "structure_from_the_learned_potentials": {"cell_angstrom": [10.5, 10.5, 30.0], "elements": "O O Si O O O O Si Si O O Si O O O Si O O Si Si Si O O Si O O O Si O O Si Si O O O O O Si Si O O O Si Si O O Si O O Si O O O O O O O O O Si O Si Si O O O O Si Si O O Si O Hf O Hf O Hf Hf O O Hf Hf O O O O Hf O O O O O O O Hf O Hf O Hf O Hf O O Hf O O Hf O O O Hf O Hf O O O O O Hf O O O Hf O O O O Hf Hf O Hf Hf Hf O O O Hf O O O O O Hf V O V O O O Y V O O V O V O O V O O O O O O Y O O O", "tags": "01110100010100111001001000001100110001001010111011101010000110101111011111221112112122221122211211111212211122222222111112111212122112122221122211111111111111111111111111", "positions_angstrom": [[2.293, 9.936, 7.279], [7.815, 0.495, 10.124], [3.679, 6.197, 11.845], [0.097, 4.213, 11.698], [10.026, 10.475, 7.484], [1.066, 7.953, 14.592], [7.614, 9.796, 6.175], [3.198, 8.731, 6.684], [0.568, 2.601, 8.752], [4.028, 2.631, 11.357], [9.346, 1.275, 5.387], [4.008, 1.012, 11.468], [1.461, 1.271, 8.76], [9.196, 4.045, 5.519], [4.538, 5.015, 12.564], [5.167, 5.48, 9.421], [4.462, 0.568, 12.991], [6.15, 9.936, 8.331], [1.002, 10.329, 8.178], [7.734, 2.893, 13.165], [3.392, 6.002, 7.561], [3.493, 7.612, 7.837], [8.354, 4.389, 13.051], [0.441, 7.893, 5.884], [5.853, 1.203, 6.369], [0.282, 7.858, 7.526], [1.754, 5.787, 7.627], [6.083, 5.442, 6.826], [7.244, 8.951, 16.976], [5.14, 0.315, 10.562], [0.398, 6.431, 8.336], [9.341, 2.633, 6.308], [5.813, 4.348, 10.386], [2.337, 5.474, 11.358], [2.081, 8.043, 5.612], [0.166, 2.857, 7.21], [4.703, 9.292, 6.203], [1.041, 4.923, 10.618], [6.062, 10.117, 6.714], [10.09, 9.16, 5.303], [10.393, 0.921, 15.545], [6.029, 2.026, 8.83], [2.123, 8.461, 13.409], [9.2, 10.286, 6.079], [1.03, 9.415, 9.537], [1.328, 3.823, 9.471], [1.167, 10.058, 11.017], [9.614, 5.577, 7.74], [10.294, 0.355, 11.288], [5.158, 3.734, 11.765], [9.715, 2.302, 9.644], [6.267, 6.156, 8.269], [3.266, 7.398, 12.892], [4.55, 5.86, 6.359], [2.527, 0.441, 11.194], [10.116, 6.56, 5.372], [7.469, 5.895, 6.053], [5.995, 3.833, 6.83], [8.076, 2.392, 7.287], [6.321, 0.559, 9.494], [4.287, 1.734, 18.482], [9.087, 5.544, 6.164], [9.09, 1.304, 10.757], [3.85, 4.76, 8.53], [10.307, 6.073, 13.447], [1.273, 8.871, 12.114], [4.532, 6.593, 10.48], [9.956, 4.537, 13.136], [6.465, 2.39, 7.312], [8.552, 2.0, 12.099], [0.389, 6.265, 9.922], [10.32, 6.872, 14.843], [6.621, 4.646, 21.02], [6.641, 3.432, 19.268], [4.672, 0.523, 22.688], [8.164, 1.785, 24.266], [1.162, 7.352, 19.01], [1.15, 6.008, 20.576], [2.809, 3.468, 19.342], [6.41, 2.936, 24.695], [3.436, 5.665, 18.832], [6.528, 8.714, 19.253], [9.91, 4.371, 23.164], [1.163, 2.171, 19.0], [4.672, 5.773, 22.682], [9.917, 0.494, 24.641], [1.161, 0.528, 22.683], [4.666, 7.032, 24.264], [2.876, 3.517, 17.128], [6.424, 9.838, 21.027], [9.92, 8.186, 24.694], [8.168, 8.501, 22.88], [4.669, 8.5, 22.875], [4.276, 6.068, 16.014], [2.479, 1.938, 13.932], [4.665, 1.785, 24.267], [6.326, 1.821, 20.57], [4.588, 5.784, 20.518], [8.289, 7.39, 18.783], [8.175, 0.801, 20.575], [2.604, 9.727, 14.323], [1.162, 1.786, 24.265], [1.023, 4.69, 18.948], [1.161, 3.252, 22.874], [1.164, 7.036, 24.26], [2.836, 9.892, 20.995], [9.739, 3.111, 16.98], [9.909, 3.292, 19.224], [6.421, 0.495, 24.638], [4.664, 3.247, 22.872], [2.914, 5.743, 24.626], [9.917, 9.623, 23.167], [8.16, 5.778, 22.683], [2.913, 4.366, 23.161], [8.162, 3.252, 22.876], [1.156, 5.776, 22.68], [10.5, 3.512, 14.293], [2.71, 4.627, 21.084], [5.212, 7.606, 18.064], [9.967, 8.627, 19.357], [3.046, 7.228, 20.807], [2.914, 8.183, 24.692], [2.966, 1.908, 20.75], [4.627, 0.718, 20.566], [9.92, 1.92, 20.789], [6.415, 5.743, 24.64], [9.943, 4.625, 20.974], [6.414, 8.185, 24.697], [2.862, 8.598, 19.366], [6.42, 9.618, 23.169], [8.172, 0.528, 22.685], [1.175, 0.806, 20.535], [8.184, 6.006, 20.518], [6.413, 4.37, 23.166], [8.239, 9.875, 19.198], [9.912, 2.937, 24.694], [2.914, 0.494, 24.634], [8.166, 7.033, 24.268], [2.913, 2.935, 24.692], [2.728, 8.199, 17.118], [1.236, 9.899, 18.929], [1.167, 8.503, 22.87], [9.911, 5.744, 24.636], [2.918, 9.619, 23.167], [9.686, 2.438, 15.464], [2.693, 0.781, 16.436], [5.946, 5.179, 16.23], [6.205, 2.917, 12.667], [8.946, 7.706, 15.103], [9.885, 7.172, 20.804], [1.092, 9.728, 16.325], [3.52, 0.874, 14.418], [9.916, 8.637, 17.258], [4.98, 8.825, 15.56], [4.382, 7.764, 16.584], [0.216, 6.002, 16.104], [8.32, 7.769, 16.805], [4.735, 3.862, 19.794], [6.24, 4.534, 14.829], [3.744, 2.043, 16.904], [7.255, 6.289, 16.581], [10.029, 9.9, 21.004], [8.265, 4.673, 19.028], [4.649, 9.71, 19.177], [8.075, 2.334, 14.672], [6.289, 7.077, 20.426], [2.014, 5.787, 17.23], [5.953, 3.901, 17.39], [8.203, 2.121, 18.979], [4.709, 1.856, 15.478]]}, "structure_after_r2SCAN": {"cell_angstrom": [10.5, 10.5, 30.0], "elements": "O O Si O O O O Si Si O O Si O O O Si O O Si Si Si O O Si O O O Si O O Si Si O O O O O Si Si O O O Si Si O O Si O O Si O O O O O O O O O Si O Si Si O O O O Si Si O O Si O Hf O Hf O Hf Hf O O Hf Hf O O O O Hf O O O O O O O Hf O Hf O Hf O Hf O O Hf O O Hf O O O Hf O Hf O O O O O Hf O O O Hf O O O O Hf Hf O Hf Hf Hf O O O Hf O O O O O Hf V O V O O O Y V O O V O V O O V O O O O O O Y O O O", "tags": "01110100010100111001001000001100110001001010111011101010000110101111011111221112112122221122211211111212211122222222111112111212122112122221122211111111111111111111111111", "positions_angstrom": [[2.293, 9.936, 7.279], [7.821, 0.498, 10.113], [3.709, 6.19, 11.828], [0.144, 4.177, 11.678], [10.026, 10.475, 7.484], [1.168, 7.904, 14.589], [7.614, 9.796, 6.175], [3.198, 8.731, 6.684], [0.568, 2.601, 8.752], [4.056, 2.611, 11.361], [9.346, 1.275, 5.387], [4.027, 0.991, 11.462], [1.461, 1.271, 8.76], [9.196, 4.045, 5.519], [4.552, 4.999, 12.549], [5.178, 5.471, 9.416], [4.51, 0.517, 12.962], [6.15, 9.936, 8.331], [1.002, 10.329, 8.178], [7.772, 2.89, 13.16], [3.392, 6.002, 7.561], [3.493, 7.612, 7.837], [8.416, 4.377, 13.049], [0.441, 7.893, 5.884], [5.853, 1.203, 6.369], [0.282, 7.858, 7.526], [1.754, 5.787, 7.627], [6.083, 5.442, 6.826], [7.364, 8.913, 16.898], [5.142, 0.298, 10.538], [0.398, 6.431, 8.336], [9.341, 2.633, 6.308], [5.825, 4.335, 10.37], [2.365, 5.476, 11.331], [2.081, 8.043, 5.612], [0.166, 2.857, 7.21], [4.703, 9.292, 6.203], [1.067, 4.916, 10.603], [6.062, 10.117, 6.714], [10.09, 9.16, 5.303], [10.492, 0.872, 15.497], [6.029, 2.026, 8.83], [2.174, 8.458, 13.394], [9.2, 10.286, 6.079], [1.05, 9.407, 9.53], [1.344, 3.823, 9.449], [1.184, 10.052, 11.012], [9.614, 5.577, 7.74], [10.306, 0.343, 11.267], [5.182, 3.721, 11.755], [9.717, 2.302, 9.635], [6.267, 6.156, 8.269], [3.314, 7.4, 12.866], [4.55, 5.86, 6.359], [2.538, 0.439, 11.189], [10.116, 6.56, 5.372], [7.469, 5.895, 6.053], [5.995, 3.833, 6.83], [8.076, 2.392, 7.287], [6.328, 0.559, 9.489], [4.448, 1.676, 18.434], [9.087, 5.544, 6.164], [9.101, 1.296, 10.746], [3.85, 4.76, 8.53], [10.413, 6.02, 13.435], [1.297, 8.868, 12.114], [4.554, 6.588, 10.466], [10.02, 4.497, 13.12], [6.465, 2.39, 7.312], [8.577, 2.004, 12.081], [0.394, 6.255, 9.921], [10.427, 6.823, 14.828], [6.738, 4.592, 20.962], [6.746, 3.377, 19.206], [4.786, 0.472, 22.632], [8.278, 1.734, 24.211], [1.285, 7.302, 18.964], [1.262, 5.958, 20.523], [2.931, 3.415, 19.294], [6.524, 2.885, 24.64], [3.572, 5.659, 18.776], [6.64, 8.663, 19.185], [10.024, 4.32, 23.109], [1.279, 2.124, 18.96], [4.786, 5.722, 22.627], [10.031, 0.444, 24.586], [1.275, 0.478, 22.628], [4.78, 6.982, 24.208], [3.025, 3.483, 17.094], [6.542, 9.784, 20.965], [10.034, 8.135, 24.638], [8.282, 8.45, 22.825], [4.783, 8.449, 22.82], [4.39, 6.047, 15.941], [2.572, 1.941, 13.923], [4.779, 1.734, 24.211], [6.429, 1.768, 20.51], [4.702, 5.736, 20.476], [8.398, 7.339, 18.709], [8.282, 0.745, 20.519], [2.652, 9.721, 14.306], [1.276, 1.735, 24.21], [1.153, 4.644, 18.895], [1.275, 3.202, 22.819], [1.277, 6.985, 24.205], [2.94, 9.835, 20.94], [9.826, 3.058, 16.934], [10.022, 3.241, 19.187], [6.535, 0.444, 24.583], [4.778, 3.196, 22.816], [3.028, 5.692, 24.571], [10.031, 9.572, 23.112], [8.274, 5.728, 22.628], [3.027, 4.315, 23.106], [8.276, 3.201, 22.821], [1.27, 5.725, 22.625], [10.56, 3.452, 14.258], [2.821, 4.579, 21.023], [5.359, 7.589, 17.953], [10.078, 8.575, 19.296], [3.164, 7.177, 20.762], [3.028, 8.132, 24.637], [3.092, 1.85, 20.691], [4.745, 0.657, 20.519], [10.032, 1.865, 20.738], [6.529, 5.693, 24.584], [10.054, 4.573, 20.914], [6.528, 8.134, 24.642], [2.972, 8.545, 19.32], [6.534, 9.568, 23.114], [8.286, 0.477, 22.63], [1.289, 0.752, 20.484], [8.293, 5.948, 20.459], [6.527, 4.319, 23.111], [8.354, 9.824, 19.14], [10.026, 2.886, 24.638], [3.028, 0.443, 24.579], [8.28, 6.982, 24.212], [3.027, 2.884, 24.636], [2.855, 8.167, 17.074], [1.349, 9.853, 18.859], [1.28, 8.452, 22.814], [10.025, 5.694, 24.581], [3.031, 9.568, 23.112], [9.76, 2.375, 15.426], [2.832, 0.772, 16.399], [6.042, 5.146, 16.172], [6.246, 2.919, 12.649], [9.054, 7.664, 15.056], [9.99, 7.118, 20.738], [1.216, 9.704, 16.317], [3.598, 0.857, 14.403], [10.032, 8.6, 17.208], [5.066, 8.822, 15.463], [4.5, 7.75, 16.498], [0.303, 5.96, 16.097], [8.434, 7.726, 16.755], [4.849, 3.825, 19.743], [6.337, 4.496, 14.77], [3.909, 2.021, 16.861], [7.345, 6.256, 16.508], [10.15, 9.846, 20.941], [8.367, 4.623, 18.969], [4.757, 9.644, 19.133], [8.141, 2.294, 14.648], [6.4, 7.021, 20.342], [2.144, 5.756, 17.186], [6.036, 3.857, 17.327], [8.316, 2.073, 18.938], [4.834, 1.828, 15.411]]}, "run_times": ["melt and quench of 2 cells with the learned potential PET-MAD, 64 runs (170 atoms): 2,615 to 6,395 s each on 4 vCPUs (AMD EPYC, Intel Xeon).", "r²SCAN relaxation, 128 runs (170 atoms): 99 to 728 s each on 16 vCPUs (AMD EPYC, Intel Xeon).", "HSE06 single point, 4 runs (170 atoms): 606 to 1,028 s each on 16 vCPUs (AMD EPYC, Intel Xeon)."]}